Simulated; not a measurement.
{"formula": "Pd7InP2", "space_group": "I4/mmm", "property": "relaxed structure and formation energy", "method": {"name": "r²SCAN", "program": "dft", "known_error": "On compounds other than oxides and halides in our tests, it missed measured formation enthalpies by 0.06 eV per atom and volumes by 1.6% on average. Its competing phases and elements may have used any of our builds. Put on one zero, their energies agreed within 0.13 meV per atom in nine of ten, but about one magnetic run in fifty ended in another state."}, "notes": ["A learned potential took the relaxation's first steps, and DFT finished it. No distortion of lower symmetry was looked for, except any that an order of spins or orbitals brings, so the crystal may be unstable against one.", "The hull is built from a list of measured and predicted phases of these elements, in the same method. Most of those were relaxed by a learned potential and then loosely by DFT, which in a few left the potential's cell as it was.", "In our tests the cohesive energies of 22 transition metals missed by 0.4 eV per atom on average, and a compound carries its elements' errors in proportion.", "The states at the Fermi level are averaged over about 0.1 eV.", "A label such as Pd1 counts that element's sites, in the structure's order.", "Our list of phases has no other structure of this formula, so none was compared."], "structure": {"cell": {"a": 3.97, "c": 19.644}, "sites": [["Pd", "2a", 0, 0, 0], ["Pd", "4d", 0, 0.5, 0.25], ["Pd", "8g", 0, 0.5, 0.1063], ["In", "2b", 0, 0, 0.5], ["P", "4e", 0, 0, 0.1726]], "relaxed_in": "r²SCAN", "before_relaxation": {"source": "a calculated one from the Alexandria database", "space_group": "I4/mmm", "cell": {"a": 4.006, "c": 19.754}, "sites": [["Pd", "2a", 0, 0, 0], ["Pd", "4d", 0, 0.5, 0.25], ["Pd", "8g", 0, 0.5, 0.1064], ["In", "2b", 0, 0, 0.5], ["P", "4e", 0, 0, 0.173]]}}, "values": {"formation_energy_eV_per_atom": -0.552, "energy_above_hull_meV_per_atom": 22, "cohesive_energy_eV_per_atom": 4.34, "band_gap_eV": 0.0, "states_at_fermi_level_per_eV_per_atom": 0.4, "unenhanced_sommerfeld_coefficient_mJ_per_K2_per_mol_of_atoms": 0.94, "density_g_per_cm3": 9.89, "volume_Å3_per_atom": 15.48, "magnetic_order": "none", "dimensions_of_bonding": 3, "is_polar": false, "nearest_neighbours_Å": {"Pd–P": 2.37, "Pd–In": 2.81}, "neighbours": {"Pd1": "4 In at 2.81 Å and 8 Pd at 2.88 Å [cuboctahedron]", "Pd2": "4 P at 2.50 Å and 6 Pd (4 at 2.81 and 2 at 2.82 Å) [PdP₄ tetrahedron, angles 105 to 112°]", "Pd3": "2 P at 2.37 Å (113° apart), 7 Pd (4 at 2.81, 1 at 2.82 and 2 at 2.88 Å) and 2 In at 2.88 Å", "In": "12 Pd (4 at 2.81 and 8 at 2.88 Å) [cuboctahedron]", "P": "8 Pd (4 at 2.37 and 4 at 2.50 Å) [PPd₈ cube]"}, "shortest_distances_of_other_pairs_Å": {"In–In": 3.97}, "lowest_mixture_of_other_formulas": [{"formula": "Pd5InP", "space_group": "P4/mmm", "share_of_atoms": 0.7, "formation_energy_eV_per_atom": -0.603, "structure_is_from": "the Materials Project"}, {"formula": "Pd3P", "space_group": "Pnma", "share_of_atoms": 0.24, "formation_energy_eV_per_atom": -0.509, "structure_is_from": "the Materials Project"}, {"formula": "PdP2", "space_group": "C2/c", "share_of_atoms": 0.06, "formation_energy_eV_per_atom": -0.497, "structure_is_from": "the Materials Project"}], "energy_above_that_mixture_meV_per_atom": 22}, "notes_on_the_results": {"notes": ["Through its 4 P, Pd2 shares edges with 6 Pd, and corners with 16 Pd (Pd–P–Pd 105 to 176°). Through its 2 P, Pd3 shares an edge with 1 Pd, and corners with 12 Pd (Pd–P–Pd 72 to 176°). That count leaves out In.", "The formation energy is relative to fcc Pd (ferromagnetic in r²SCAN, unlike the real metal; the moments lower that metal by about 10 meV per Pd atom), tetragonal In and black P (measured enthalpies usually start from red P or else from white P, which lies higher).", "The relaxed crystal is itself among the listed phases, one from Alexandria.", "No lower state came from starting with parallel or opposed spins."]}, "run_times": {"relaxation_and_ground_state": ["The learned potential PET-MAD, first guess at the structure, which DFT may not use (10 atoms): 15 s on 4 vCPUs (AMD EPYC).", "r²SCAN single point, 9 runs: from 7 s (10 atoms, 243 k-points, light settings) to 37 s (20 atoms, 100 k-points, spin-polarised, light settings) on 4 vCPUs (AMD EPYC), summing to 2.4 min.", "r²SCAN single point, 2 runs (20 atoms, 100 k-points, spin-polarised, light settings): 12 to 16 s each on 16 vCPUs (AMD EPYC).", "r²SCAN relaxation (10 atoms, 256 k-points, 5 steps): 20 s on 4 vCPUs (AMD EPYC).", "r²SCAN relaxation (10 atoms, 675 k-points, 5 steps): 11 s on 16 vCPUs (AMD EPYC).", "r²SCAN single point with band energies (10 atoms, 288 k-points, bands at 157 k-points): 12 s on 16 vCPUs (AMD EPYC).", "Together these used 26 vCPU-minutes."]}}